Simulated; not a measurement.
{"step": "SiOH* → OH* + Si*", "face": "Mo(110)", "about": "Part of a network of reactions for the thermal atomic layer deposition of Mo on itself. The slab was cut from the crystal at rev-vdW-DF2's lattice (a = 3.149 Å), and is 6.7 Å thick, with its lowest 50% of atoms held. In rev-vdW-DF2's tests of this slab with Cl, CO and an adatom, a finer k-mesh than the energies' moved an energy of adsorption by up to 0.03 eV (1.5%), a wider cell (where the site was the same) by 0.02 eV (0.8%), and more held layers by 0.02 eV (0.9%), where the percentages are of those energies' mean size. ", "method": "Plane-wave PAW DFT in our DFT code. rev-vdW-DF2 made the structures and vibrations, from starts that learned potentials proposed, and r²SCAN+rVV10, optB88-vdW and RPBE are single points on those structures. optB88-vdW is close kin to rev-vdW-DF2, so their agreement shows little, and RPBE has no dispersion, so it binds large fragments too weakly. A star marks what is adsorbed. Each fragment is alone in its cell on a clean face, where a film that grows is crowded and rough. Energies are electronic, with no zero-point energy unless they say so. The slab is Mo64, with its lowest 32 atoms held, in a cell of 1.12 nm² by 22.5 Å, with a dipole correction. Its k-mesh is 2×2 shifted for structures and 3×3 for energies, which are extrapolated from a Gaussian smearing of 0.2 eV. Each energy had a search for lower electronic states. rev-vdW-DF2's also tested for a magnet, and the other methods have spin only where it found one. Wavenumbers are with the slab held still, so by the reduced mass the stretch of a bond to one of its atoms is too low, by up to about half where that atom is much the lighter. Reactants and products are each at their lowest found, and apart, from runs that aren't among those timed here. Atoms count as bonded within 1.22 times the sum of their covalent radii plus 0.1 Å, and hollows of different stacking aren't told apart.", "search": "The learned potential PET-MAD began 18 scans and 40 guesses with the bonds half made, and refined the lowest, which it also tried at 24 other places. Another learned potential climbed from 32 copies of the lowest tops. DFT tried 3 of the lowest paths, and a lower one may exist. Moves between sites and conformers are taken to be faster than the step. One calculator jumped between all these structures, which is the likely cause of any warning on its trajectory's energy.", "known_errors": ["Against 15 barriers of small molecules on Ru, Rh, Ir and NiAl, derived from measurements (three are those of functionals that match molecular beams, one of them RPBE), the mean absolute error was 0.41 eV (46% of the mean size) in rev-vdW-DF2, 0.50 (55%) in r²SCAN+rVV10, 0.35 (39%) in optB88-vdW and 0.16 (18%) in RPBE. On average rev-vdW-DF2 put the 7 from the gas 0.56 eV (77%) too low, the 5 splittings on the surface 0.29 eV (31%) too low and the 3 recombinations 0.28 eV (22%) too high. In rev-vdW-DF2, 29 differences between them of over 0.2 eV (0.87 on average) were 58% off, and 86% had the right sign. So rev-vdW-DF2 missed our pass mark (0.2 eV and 25%, with differences under 50% off and 85% right in sign). RPBE met it. Trends between faces are barely tested. No measured case had a halogen, a precursor or a large ligand, or was on Mo or a silicide.", "A random 162 steps were searched again on PET-MAD alone, about three times as hard and from another seed. In rev-vdW-DF2 its top was over 0.1 eV lower (about 14% of a typical barrier) in 24, and that much higher in 11. Only 10 of the lower ones were converged saddles that lead to the products, and those were at most 0.5 eV lower.", "As a test of the program alone, VASP made r²SCAN+rVV10 single points on the same structures for 1099 steps of smaller fragments without spin. Its barriers differed from our DFT code's by a mean 0.004 eV (0.6% of their mean size), and by at most 0.03."], "outcome": "The top is a saddle that was converged on DFT's forces, with a negative curvature along its mode. DFT relaxations from its two sides gave the structures before and after it. Those could stop at 0.05 eV/Å, so either may be a shelf and no true minimum.", "top_above_the_reactants_eV": {"rev-vdW-DF2": 0.77, "r²SCAN+rVV10": 0.96, "optB88-vdW": 0.74, "RPBE": 1.1, "range": "0.36 eV, 40% of their mean size (0.22 eV without RPBE)"}, "reaction_energy_eV": {"rev-vdW-DF2": -0.29, "r²SCAN+rVV10": -0.31, "optB88-vdW": -0.3, "RPBE": 0.06, "range": "0.37 eV, 154% of their mean size (0.02 eV without RPBE)", "signs": "differ, but only by RPBE's"}, "rates": {"about": "By transition-state theory, at kT/h over the highest in free energy of the top and the two sides, with no tunnelling, diffusion or count of equivalent paths. Where two fragments meet, a constant is per site, and is to be multiplied by both coverages. The adsorbate's atoms vibrate harmonically on a rigid slab, with imaginary modes and those under 50 cm⁻¹ raised to that, which understates the entropy of what is loosely bound.", "°C": [200, 300, 400], "forward": {"rev-vdW-DF2_zero_point_change_to_the_top_eV": -0.02, "rev-vdW-DF2_prefactor_over_the_top_at_300_°C_per_s": "9.0e+11", "log10_rate_constant_per_s": {"rev-vdW-DF2": [4.0, 5.4, 6.3], "r²SCAN+rVV10": [1.9, 3.6, 4.9], "optB88-vdW": [4.3, 5.6, 6.6], "RPBE": [0.4, 2.4, 3.8], "range": [3.9, 3.2, 2.8], "range_without_RPBE": [2.4, 2.0, 1.7]}}, "backward": {"rev-vdW-DF2_zero_point_change_to_the_top_eV": -0.02, "rev-vdW-DF2_prefactor_over_the_top_at_300_°C_per_s": "8.3e+12", "log10_rate_constant_per_s": {"rev-vdW-DF2": [1.9, 3.8, 5.2], "r²SCAN+rVV10": [-0.5, 1.9, 3.6], "optB88-vdW": [2.1, 4.0, 5.4], "RPBE": [2.0, 4.0, 5.3], "range": [2.6, 2.1, 1.8], "range_without_RPBE": [2.6, 2.1, 1.8]}}}, "in_rev-vdW-DF2": {"apart": {"SiOH*": "Si to 4 Mo", "OH*": "O to 3 Mo", "Si*": "Si to 4 Mo"}, "along_the_path": {"before": {"eV_against_the_top_on_the_structures_mesh": -0.11, "parting_O1–Si3_Å": 1.89, "bonded": "O to 2 Mo; Si to 3 Mo"}, "top": {"eV_against_the_top_on_the_structures_mesh": 0.0, "parting_O1–Si3_Å": 2.38, "bonded": "O to 2 Mo; Si to 3 Mo"}, "after": {"eV_against_the_top_on_the_structures_mesh": -0.93, "parting_O1–Si3_Å": 3.96, "bonded": "O to 2 Mo; Si to 4 Mo"}}, "at_the_top": {"bonds_to_the_slab_Å": {"O1–Mo(s)": [2.15, 2.21], "Si3–Mo(s)": [2.47, 2.48, 2.99]}, "own_bonds_Å": {"O1–H2": 0.98}, "bader_charge_e": -0.62, "bader_charges_e": {"O1": -1.2, "H2": 0.56, "Si3": 0.02}, "work_function_eV": {"clean": 4.84, "with_it": 4.67}, "d_band_centre_of_the_bonded_atoms_when_clean_eV": -0.21, "largest_move_of_a_slab_atom_Å": 0.15, "wavenumbers_cm-1": "139i 113 206 245 291 403 581 645 3567", "structure_Å": "O1 0.00 0.00 1.78; H2 0.68 0.26 2.43; Si3 -2.37 -0.04 1.98; Mo(s) 0.56 -1.32 0.10; Mo(s) -0.45 1.27 0.10; Mo(s) -2.26 -1.45 -0.04; Mo(s) -3.11 1.33 0.04"}}, "run_times": ["a search for a fragment's poses with the learned potential PET-MAD (67 atoms): 73 s on 16 vCPUs (AMD EPYC).", "a search for a step's saddles with the learned potential PET-MAD (67 atoms): 329 s on 16 vCPUs (AMD EPYC).", "rev-vdW-DF2 search for a saddle and its ends in our DFT code, with the learned potential PET-MAD choosing the steps (67 atoms): 582 s on 16 vCPUs (AMD EPYC).", "rev-vdW-DF2 relaxation of a slab in our DFT code (64 atoms): 29 s on 16 vCPUs (AMD EPYC).", "rev-vdW-DF2 single point on a slab in our DFT code, with a search for lower electronic states, 3 runs (64 to 67 atoms): 19 to 242 s each on 16 vCPUs (AMD EPYC).", "r²SCAN+rVV10 single point on a slab in our DFT code, with a search for lower electronic states, 2 runs (64 to 67 atoms): 123 to 151 s each on 16 vCPUs (AMD EPYC).", "optB88-vdW single point on a slab in our DFT code, with a search for lower electronic states, 2 runs (64 to 67 atoms): 37 to 46 s each on 16 vCPUs (AMD EPYC).", "RPBE single point on a slab in our DFT code, with a search for lower electronic states, 2 runs (64 to 67 atoms): 30 to 32 s each on 16 vCPUs (AMD EPYC).", "searches for saddles and their ends with a learned potential, and not DFT (67 atoms): 17 s on one shared H100.", "rev-vdW-DF2 force constants of an adsorbate by finite differences in our DFT code (67 atoms): 252 s on 16 vCPUs (AMD EPYC)."]}